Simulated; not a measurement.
{"formula": "Y3IrSi3", "space_group": "C2/m", "property": "orbital make-up of the electronic states", "method": {"name": "r²SCAN, with Löwdin's projections of the states", "program": "our DFT code", "known_error": "In our tests on 61 crystals, our DFT code and VASP agreed within 0.05 eV on a centre and 1 point on a share nine times in ten, but another choice of orbitals often changes a share by 10 to 60% of itself, and typically moves a centre by 0.1 eV, or by 0.3 for an early metal's d and 0.7 for a metal's p."}, "notes": ["Our DFT code projects the states on free atoms' orbitals, made orthogonal by Löwdin's method, and our own script averages over energy, so counts and shares are approximate.", "A shell's centre is the mean energy of the middle 80% of its filled states, over all its element's atoms, and its marks are the means around their 10% and 90% points. Its count includes its share of the bonds, so a formally empty shell has one too.", "Energies are from the Fermi level, and states are counted down to −12 eV, or −17 for Y 4d and Si 3p. A shell may have gaps between its marks, so its centre is a mean and needn't be a level. Weight in a distant band can pull a mark far out, and the centre too.", "Densities of states are of both spins, and are converged to about 5%, except beside narrow peaks and in dips. Those at the Fermi level are averaged over about 0.1 eV, so beside a steep edge they take in its tail.", "The rest of the states lies in shells that aren't named, such as most elements' outer s, or in no orbital, as between the atoms. Most metals' empty p shells aren't projected on, so their neighbours' counts and shares take in part of that weight.", "The d shell of Y is wide enough to take in part of the neighbours' states, so its weight in the filled states and at the Fermi level can be too high.", "These states are calculated without spin–orbit coupling, which would split Ir 5d."], "structure": {"cell": {"a": 10.598, "b": 4.226, "c": 13.539, "beta": 111.13}, "sites": [["Y", "4i", 0.0192, 0, 0.3745], ["Y", "4i", 0.1016, 0, 0.9208], ["Y", "4i", 0.2427, 0, 0.2276], ["Ir", "4i", 0.253, 0, 0.5841], ["Si", "4i", 0.3664, 0, 0.4561], ["Si", "4i", 0.3861, 0, 0.9248], ["Si", "4i", 0.4509, 0, 0.7611]], "relaxed_in": "r²SCAN", "starting_structure": "a calculated one from the Alexandria database"}, "values": {"filled_shells": {"Y 4d": {"electrons_per_atom": 2.2, "centre_eV": -2.29, "lower_mark_eV": -7.0, "upper_mark_eV": -0.3}, "Ir 5d": {"electrons_per_atom": 8.1, "centre_eV": -3.4, "lower_mark_eV": -5.6, "upper_mark_eV": -1.4}, "Si 3p": {"electrons_per_atom": 2.9, "centre_eV": -3.16, "lower_mark_eV": -6.2, "upper_mark_eV": -1.1}}, "states_at_the_fermi_level_per_eV_per_atom": 0.49, "mean_states_per_eV_per_atom_in_ranges_from_the_fermi_level": {"−1.5 to 0 eV": 0.5, "−0.3 to 0 eV": 0.53, "0 to 0.3 eV": 0.42, "0 to 1.5 eV": 0.46}, "shares_at_the_fermi_level_percent": {"Y 4d": 59, "Si 3p": 19, "Ir 5d": 14, "the rest": 8}, "states_at_the_fermi_level_per_eV_per_atom_of_its_element": {"Y 4d": 0.67, "Ir 5d": 0.48, "Si 3p": 0.22}}, "ground_state": {"method": "r²SCAN", "program": "our DFT code", "energy_above_hull_meV_per_atom": 0, "magnetic_order": "none"}, "notes_on_the_results": {"notes": ["Within 1.5 eV of the Fermi level the density of states, per eV and atom and averaged over about 0.1 eV, is highest (0.73) at −0.35 eV. Within 1.5 eV of the Fermi level it is lowest (0.28) at −0.65 eV."]}, "run_times": {"this_property": ["Our DFT code, r²SCAN single point with density of states (14 atoms, 9×9×9 k-mesh, 17×17×17 k-mesh for the density of states): 4.3 min on 16 vCPUs (AMD EPYC)."]}}